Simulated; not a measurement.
{"formula": "YUO4", "space_group": "R-3m", "property": "band gap", "method": {"name": "HSE06, without phonons or spin–orbit coupling", "program": "dft", "known_error": "We have no test on such magnets, and in our tests on four magnetic dioxides of actinides HSE06 missed the measured gap by 0.3 eV on average."}, "notes": ["Whether the gap is direct is judged in the zone of the magnetic cell, which is twice as large as the crystal's primitive cell and folds its bands.", "Spin–orbit coupling, which is left out, splits a partly filled f shell, and may change this gap markedly.", "The remaining notes are on the crystal's structure and ground state.", "The ground state's moments on uranium are the spins alone, without the orbital moments that spin–orbit coupling brings. The real moments on uranium, and their order, may be quite different, or they may vanish.", "An order of f orbitals can distort a crystal far more here than it really does.", "r²SCAN+U can choose the wrong magnetic order, or give one to a crystal that really has none."], "caution": "The crystal's structure or ground state is in some doubt; see the notes after the results.", "values": {"band_gap_eV": 2.71, "gap_type": "indirect", "least_direct_gap_eV": 2.86, "band_gap_with_spin_orbit_eV": null, "sizes_of_the_largest_moments_within_atomic_spheres_μB": {"U": 0.86}}, "structure": {"cell": {"a": 3.866, "c": 17.867}, "sites": [["Y", "3a", 0, 0, 0], ["U", "3b", 0, 0, 0.5], ["O", "6c", 0, 0, 0.1312], ["O", "6c", 0, 0, 0.3808]], "relaxed_in": "r²SCAN+U (U = 1 eV on uranium)", "starting_structure": "a calculated one from the Alexandria database"}, "ground_state": {"method": "r²SCAN+U", "program": "dft", "energy_above_hull_meV_per_atom": 0, "band_gap_eV": 1.41, "band_gap_with_spin_orbit_eV": 1.15, "magnetic_order": "antiferromagnetic"}, "notes_on_the_results": {"notes": ["HSE06 with spin–orbit coupling isn't set up here for magnets. The change that the coupling makes in r²SCAN+U would leave a gap of 2.45 eV, but what it does to this partly filled shell there needn't hold in HSE06.", "The remaining notes are on the crystal's structure and ground state.", "An order of the f orbitals strains the crystal by up to 1.8% and shifts atoms by up to 0.01 Å, which is averaged out in the structure that is given."]}, "run_times": {"this_property": ["HSE06 single point with band energies, 2 runs (12 atoms, 56 k-points, bands at 5 k-points, spin-polarised): 5.9 to 6.8 min each on 16 vCPUs.", "PBEsol+U single point, 2 runs (12 atoms, 16 k-points, spin-polarised): 14 to 23 s each on 4 vCPUs (Intel Xeon).", "PBEsol+U search for the lowest filling of the orbitals (12 atoms, 16 k-points, spin-polarised, light settings): 92 s on 4 vCPUs (Intel Xeon).", "Together these used 3.5 vCPU-hours."]}}